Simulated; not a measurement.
{"formula": "V4O7", "space_group": "P-1", "property": "relaxed structure and ground state", "method": {"name": "revPBE", "program": "dft", "in_general": "The crystal is relaxed with density functional theory in a plane-wave PAW code, using revPBE, a GGA functional, with spin. DFT starts from a learned potential's guess (PET-MAD or PET-OMat) where that lies near the starting structure, and from the starting structure too where the guess goes far. A few collinear magnetic orders are tried wherever a moment survives, and the relaxation keeps the starting symmetry unless such an order lowers it. All this is at 0 K, for perfectly ordered crystals, without zero-point energy, spin–orbit coupling, a Hubbard U or long-range dispersion forces.", "caveats": ["The ground state's runs didn't search the filling of the open d or f shell, so a state of lower energy, perhaps with a gap, may have been missed."]}, "structure": {"cell": {"a": 5.586, "b": 6.854, "c": 7.097, "alpha": 64.24, "beta": 70.45, "gamma": 75}, "sites": [["V", "2i", 0.1814, 0.1031, 0.2587], ["V", "2i", 0.187, 0.0933, 0.7613], ["V", "2i", 0.2822, 0.6284, 0.5855], ["V", "2i", 0.2896, 0.6277, 0.0816], ["O", "2i", 0.0268, 0.1702, 0.0198], ["O", "2i", 0.0831, 0.3885, 0.2546], ["O", "2i", 0.1688, 0.7737, 0.2981], ["O", "2i", 0.2044, 0.9474, 0.5646], ["O", "2i", 0.3536, 0.3334, 0.5936], ["O", "2i", 0.4028, 0.5334, 0.8388], ["O", "2i", 0.473, 0.8983, 0.859]], "relaxed_in": "revPBE", "starting_structure": "a measured one from the Crystallography Open Database", "before_relaxation": {"space_group": "P-1", "cell": {"a": 5.514, "b": 6.797, "c": 7.004, "alpha": 63.97, "beta": 70.7, "gamma": 75.46}, "sites": [["V", "2i", 0.1816, 0.0997, 0.2593], ["V", "2i", 0.1856, 0.104, 0.7573], ["V", "2i", 0.2655, 0.6385, 0.5852], ["V", "2i", 0.296, 0.6242, 0.0789], ["O", "2i", 0.0247, 0.1714, 0.0194], ["O", "2i", 0.092, 0.4056, 0.254], ["O", "2i", 0.1695, 0.7746, 0.2974], ["O", "2i", 0.2045, 0.95, 0.5675], ["O", "2i", 0.3571, 0.328, 0.5918], ["O", "2i", 0.3945, 0.5276, 0.8405], ["O", "2i", 0.4582, 0.8896, 0.8714]]}}, "values": {"volume_Å3_per_atom": 10.39, "density_g_per_cm3": 4.59, "formation_energy_eV_per_atom": -2.187, "band_gap_eV": 0.0, "magnetic_order": "ferromagnetic", "net_spin_moment_μB_per_formula_unit": 6.0, "largest_atomic_spin_moment_μB": 1.29}, "measured": ["Measured at an unlisted temperature: a = 5.514 Å, b = 6.797 Å, c = 7.004 Å, α = 63.97°, β = 70.70° and γ = 75.46° (Marezio et al., Journal of Solid State Chemistry 6, 419, 1973; COD 1528718). The relaxed volume is 3.5% larger. In the measured cell, the relaxed fractional coordinates put every atom within 0.14 Å of its measured place."], "notes_on_the_results": {"notes": ["Relaxed V₄O₇: space group P-1, 22 atoms in the primitive cell, 10.39 Å³ per atom, 4.59 g/cm³", "Neighbours: V1, V2, V3 and V4 have 6 O at 1.83 to 2.17 Å [VO₆ octahedron, uneven bonds, angles 77 to 107°]. O1 and O4 have 4 V at 1.98 to 2.13 Å. O2, O5, O6 and O7 have 3 V at 1.83 to 2.08 Å. O3 has 4 V at 2.03 to 2.17 Å. The shortest V–V distance is 2.78 Å.", "Formation energy: −2.187 eV per atom, from bcc V (space group Im-3m) and O₂ molecules.", "Magnetism: ferromagnetic, with a net moment of 6.00 μB per formula unit (μ₀M = 0.612 T). The moments within atomic spheres, whose radii are about 0.4 of each atom's shortest bond and so grow with it, are V1 1.07, V2 1.11, V3 1.29, V4 1.22, O1 −0.03, O2 −0.08, O4 −0.04, O5 −0.09, O6 −0.09, O7 −0.08 μB.", "This is the lowest state found from 46 collinear starts. On the structure relaxed from parallel spins, rougher runs with fewer k-points give the states these energies in meV per V, by the share of pairs that are opposed: parallel, 0; none of V4–V4 at 2.78 Å, none of V1–V2 at 2.80 Å, all of V3–V3 at 2.86 Å, none of V1–V3 at 2.95 Å, none of V1–V2 at 3.41 Å, none of V2–V3 at 3.45 Å and none of V3–V4 at 3.53 Å, +33; none of V4–V4 at 2.78 Å, all of V1–V2 at 2.80 Å, none of V3–V3 at 2.86 Å, all of V1–V3 at 2.95 Å, none of V1–V2 at 3.41 Å, none of V2–V3 at 3.45 Å and none of V3–V4 at 3.53 Å, +35; all of V4–V4 at 2.78 Å, none of V1–V2 at 2.80 Å, none of V3–V3 at 2.86 Å, none of V1–V3 at 2.95 Å, none of V1–V2 at 3.41 Å, none of V2–V3 at 3.45 Å and half of V3–V4 at 3.53 Å, +52. With each relaxed and with the full k-points, the best other state of short period lies 29 meV per V higher. An order that turns over less often, as with two layers up and two down, or unevenly, as with one spin in four, lies closer to parallel spins, at +22 meV per V with the full k-points, but isn't counted as the best other state. The list leaves out further states, from +43 up.", "Band gap (revPBE): none, so it is a metal. The density of states at the Fermi level, averaged over about 0.1 eV, is 0.49 per eV per atom. Its spin polarisation is 100%, in favour of the majority spin. It is a half-metal: the minority spin has a gap of 3.01 eV, with the Fermi level 2.63 eV above the gap's lower edge."]}, "run_times": {"this_calculation": ["The learned potential PET-OMat, first guess at the structure, which DFT may not use (22 atoms): 8 s on 4 vCPUs (Intel Xeon).", "revPBE single point, 2 runs (22 atoms): 8 s (96 k-points, light settings) and 23 s (48 k-points, spin-polarised) on 4 vCPUs (AMD EPYC).", "revPBE single point, 54 runs (spin-polarised): from 9 s (22 atoms, 96 k-points, light settings) to 23 min (44 atoms, 48 k-points, light settings) on 16 vCPUs, summing to 86 min.", "revPBE relaxation, 6 runs (spin-polarised): from 2.7 min (22 atoms, 175 k-points, 9 steps) to 16 min (44 atoms, 90 k-points, 9 steps) on 16 vCPUs (AMD EPYC), summing to 57 min.", "revPBE single point with band energies, 4 runs (22 atoms, 512 k-points, spin-polarised): from 66 s (bands at 15 k-points) to 2.4 min (bands at 83 k-points) on 16 vCPUs, summing to 6.2 min.", "Together these used 40 vCPU-hours."]}}